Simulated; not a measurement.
{"property": "core-level binding energies and their shifts (XPS)", "surface": "Ru(0001), with a quarter layer of O in hcp hollows (2×2)", "species": "NH (imidogen), adsorbed whole. Its N is bonded to 3 Ru of the surface, in a hollow with an atom of the next layer beneath it.", "structure_from": "r²SCAN+rVV10 in our DFT code relaxed it, after a search with a learned potential. It's the lowest structure found in which the adsorbate stays whole, and its reactions, which may lead lower, weren't searched for. In that functional it lies at -4.72 eV from the clean slab and the free adsorbate.", "series": ["Core levels after adsorption of NHx on Ru(0001), with a quarter layer of O in hcp hollows (2×2), changing the number of H", "Core levels after adsorption of NH on the metals, nitrides and oxides that meet in selective deposition, changing the surface", "Core levels after adsorption of NH on Ru(0001), changing how the surface is ended"], "slab": "The slab was cut from the bulk crystal, with 4 atomic layers. The lowest 2 are held at the bulk's places. Here its cell has 64 Ru, 4 O, N and H in all, on 1.01 nm², which makes 0.99 of the added species per nm².", "definition": "A binding energy is the energy that takes one electron out of that atom's core shell, with the other electrons relaxed and the nuclei held, as in the main line of an X-ray photoelectron spectrum (XPS). It counts from the Fermi level. For a shift from a gas, the clean face's work function is added. A shift is this line less the other, so that a positive one is a higher binding energy. Its initial-state part is the change in the depth of the shell's Kohn–Sham level without a hole, and its final-state part is the rest, which is negative where the hole is better screened. Satellites, multiplets and vibrations are left out.", "method": "Plane-wave PAW DFT in VASP 6.6.1, in r²SCAN, RPBE and PBEsol, all on that one structure, with a cutoff of 450 eV, real-space projectors, Gaussian smearing of 0.15 eV, a shifted 3×3 mesh, and the Coulomb kernel cut off across the vacuum. The PAW files are Ru, O, N_GW and H. Each energy is the difference of two self-consistent total energies, with and without the hole (ΔSCF). The hole is spherical and has no spin, and the rest of the core is frozen. The runs have no spin. The electron goes to the Fermi level. Our own classical correction, for a charge and its mirror image with the calculated dipole, takes out the repulsion of the hole's periodic images. Charges are Bader's, from critic2, and count the hole's own. They're only a rough guide to a shift, since a hole makes its atom's basin swell, and the border between two atoms of one element moves easily. So a species' gain of Bader electrons overstates what the hole draws from the slab, most of all where its atom is bonded to the surface. A bond here is a distance within about 0.4 Å of the sum of two covalent radii.", "scale": "The calculation gives only differences, so each functional is made to match one measured line of each element, which no shift depends on: N 1s at 405.52 eV in NH3 gas (as given by Jana and Herbert, 2023); Ru 3d5/2 at 280 eV from the Fermi level in ruthenium (as given by the X-Ray Data Booklet).", "known_errors": "Our lab check was on faces of metals, clean and with atoms or small molecules. r²SCAN missed 19 measured shifts of the substrate's own top atoms by 0.07 eV on average, or 20% of their mean size (RPBE by 0.06 eV and PBEsol by 0.06 eV), and by 0.1 at most, and had the right sign in 15 of the 15 of 0.2 eV or more. It missed 34 binding energies by 0.20 eV on average, or 0.05% (RPBE by 0.26 eV and PBEsol by 0.27 eV), and by 0.7 at most. In a change of those from one species or surface to another it missed by 0.29 eV, or 23% of the changes' mean size. That met our own marks. On the molecules by which we chose the PAW files, r²SCAN's shifts differed on average from those of all-electron PySCF, whose whole core relaxes, by 0.04 eV for N (1%; 8 molecules; 0.02 eV in the final-state part alone) and 0.34 eV for Ru (5%; 3 molecules; 0.07 eV in the final-state part alone). In tests on Al, Cu or Ru, a line moved by 0.02 eV on average and 0.07 at most with the holes twice as far apart, at the same coverage (6 holes, in PBEsol); by 0.01 eV on average and 0.02 at most with a finer k-mesh (6 holes, in PBEsol); by 0.04 eV on average and 0.14 at most with a cutoff of 600 eV and exact projectors (6 holes, in r²SCAN). At the top of a tall species the holes' distance moved one by 0.11 eV. No thicker slab of a metal was tested. No shift of a surface species from a free molecule was checked against measurements, and such a one also has the error of the face's vacuum level. The lines are for this coverage, and include the field of the species in the other cells. In three PBEsol tests outside metals, a quarter of the coverage moved a line by 0.14 to 0.37 eV, or 14 to 27% of the species' change to the vacuum level. A line also depends on its structure: bonds 0.02 Å shorter moved one molecule's Hf 4f by 0.22 eV.", "substrate": {"about": "Its own lines are of a hole in a supercell of 96 atoms of the bulk crystal, at the slab's calculated lattice. The scales' crystals have lattices of their own, so even a pure metal's line can differ a little from the one that sets its scale.", "binding_energy_eV": {"Ru 3d5/2": {"r²SCAN": 279.99, "RPBE": 280.0, "PBEsol": 279.99}}, "clean_face's_work_function_eV": {"r²SCAN": 5.21, "RPBE": 5.02, "PBEsol": 5.3}, "work_function_with_the_species_in_r²SCAN_eV": 4.98}, "lines": [{"line": "N 1s", "atom": "N1", "which_is": "N in NH, bonded to H, and to 3 Ru of the surface", "atoms_like_it_with_itself": 1, "bond_lengths_ang": {"H": [1.02], "surface Ru": [1.99, 2.0, 2.0]}, "height_over_the_clean_face's_outermost_heavy_atom_ang": 0.1, "binding_energy_eV": {"r²SCAN": 397.41, "RPBE": 397.53, "PBEsol": 397.71}, "shifts": [{"from": "free NH3's N bonded to 3 H", "eV": {"r²SCAN": -2.9, "RPBE": -2.96, "PBEsol": -2.51}, "initial-state_part_in_r²SCAN_eV": 2.56, "final-state_part_in_r²SCAN_eV": -5.46}], "in_r²SCAN": {"bader_charge_without_and_with_the_hole_e": [-1.04, -1.11], "species'_gain_of_bader_electrons_with_the_hole": 0.89, "correction_for_the_hole's_images_already_included_eV": 0.0}}, {"line": "Ru 3d5/2", "atom": "Ru2", "which_is": "surface Ru bonded to O and 9 Ru, and to N of the species", "atoms_like_it_with_itself": 2, "bond_lengths_ang": {"O": [2.04], "Ru": "2.61 to 2.84", "species N": [2.0]}, "height_over_the_clean_face's_outermost_heavy_atom_ang": -1.1, "binding_energy_eV": {"r²SCAN": 280.28, "RPBE": 280.26, "PBEsol": 280.26}, "shifts": [{"from": "the substrate's own line", "eV": {"r²SCAN": 0.28, "RPBE": 0.27, "PBEsol": 0.27}, "initial-state_part_in_r²SCAN_eV": 0.33, "final-state_part_in_r²SCAN_eV": -0.05}], "in_r²SCAN": {"bader_charge_without_and_with_the_hole_e": [0.41, 0.08], "correction_for_the_hole's_images_already_included_eV": 0.0}}, {"line": "Ru 3d5/2", "atom": "Ru3", "which_is": "surface Ru bonded to 9 Ru, and to N of the species", "atoms_like_it_with_itself": 1, "bond_lengths_ang": {"Ru": "2.59 to 2.74", "species N": [1.99]}, "height_over_the_clean_face's_outermost_heavy_atom_ang": -1.2, "binding_energy_eV": {"r²SCAN": 279.73, "RPBE": 279.75, "PBEsol": 279.76}, "shifts": [{"from": "the substrate's own line", "eV": {"r²SCAN": -0.26, "RPBE": -0.25, "PBEsol": -0.24}, "initial-state_part_in_r²SCAN_eV": -0.17, "final-state_part_in_r²SCAN_eV": -0.09}], "in_r²SCAN": {"bader_charge_without_and_with_the_hole_e": [0.2, -0.11], "correction_for_the_hole's_images_already_included_eV": 0.0}}], "agreement_of_the_functionals": {"shifts_whose_sign_they_agree_on": 3, "shifts_whose_sign_they_disagree_on": 0, "their_mean_span": "0.16 eV, or 14% of the shifts' mean size"}, "clean_face's_top_atoms'_binding_energies_in_r²SCAN_eV": ["Ru bonded to O and 9 Ru, 1.1 Å deep: 280.10", "Ru bonded to 9 Ru, 1.2 Å deep: 279.49", "Ru bonded to 12 Ru, 3.2 Å deep: 280.20"], "structure": {"about": "In Å, with z along the outward normal. The atoms with lines are numbered, and the rest of the species and the slab's nearest atoms follow.", "cell_ang": [[10.788, 0.0, 0.0], [-5.394, 9.343, 0.0], [0.0, 0.0, 19.0]], "atoms": ["N1 0.00 0.00 0.00", "Ru2 -0.10 1.59 -1.20", "Ru3 1.30 -0.75 -1.30", "H 0.02 -0.01 1.02", "Ru -1.43 -0.71 -1.20", "O 1.39 2.44 -0.09", "Ru 2.67 0.04 -3.36", "Ru 1.30 -2.33 -3.36", "Ru -2.70 1.56 -1.29", "Ru -1.39 2.33 -3.36", "Ru -0.08 0.04 -3.39", "Ru -1.39 3.91 -1.36", "Ru 2.56 -3.12 -1.27", "Ru 3.98 -0.66 -1.27", "Ru 1.29 2.37 -3.41", "Ru 0.02 -3.16 -1.27", "Ru 2.74 1.56 -1.27", "Ru 1.30 4.02 -1.27", "O -1.42 -2.42 -0.09", "O 4.00 -2.31 -0.14"]}, "run_times": ["the ground state of a slab in VASP, in PBEsol and then RPBE and then r²SCAN (70 atoms): 959 s on 16 vCPUs (Intel Xeon).", "a core hole of a slab in VASP, in PBEsol and then RPBE and then r²SCAN, 3 runs (70 atoms): 1,282 to 2,217 s each on 16 vCPUs (AMD EPYC)."]}